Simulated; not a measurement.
{"formula": "Cs2MnPu2Se6", "space_group": "C2/m", "property": "relaxed structure and formation energy", "method": {"name": "r²SCAN+rVV10", "program": "dft", "known_error": "On compounds of Pa to Cm in our tests, with or without rVV10, it missed over 50 measured formation enthalpies by 0.07 to 0.08 eV per atom and 147 volumes by 2.2% on average."}, "notes": ["A learned potential took the relaxation's first steps, and DFT finished it. No distortion of lower symmetry was looked for, except any that an order of spins or orbitals brings, so the crystal may be unstable against one.", "The hull is built from a list of measured and predicted phases of these elements, in the same method. Most of those were relaxed by a learned potential and then loosely by DFT, which in a few left the potential's cell as it was.", "In our tests the cohesive energies of 22 transition metals missed by 0.4 eV per atom on average, and a compound carries its elements' errors in proportion.", "In our tests the cohesive energies of Th to Cm missed by up to 1 eV per atom.", "The density takes Pu's mass number as 244.", "A label such as Se1 counts that element's sites, in the structure's order.", "Our list of phases has no other structure of this formula, so none was compared.", "A partly filled 5f shell has several states in r²SCAN, and a calculation can end in one that is up to 0.1 eV per atom above the lowest, with another gap and another ranking of the magnetic orders.", "The moments on plutonium are the spins alone, without the orbital moment, which opposes the spin and is usually as large or larger. The real moments on plutonium, and their order, may be quite different, or they may vanish. With five 5f electrons plutonium's real moment is about 1 μB at most, and with six it is zero, so a larger spin here doesn't mean a larger real moment.", "Plutonium has no stable isotope, so this crystal is radioactive.", "r²SCAN+rVV10 can choose the wrong magnetic order, or give one to a crystal that really has none."], "caution": "Some of these results are doubtful; see the notes after them.", "structure": {"cell": {"a": 7.076, "b": 12.171, "c": 8.784, "beta": 105.65}, "sites": [["Cs", "4g", 0, 0.1674, 0], ["Mn", "2c", 0, 0, 0.5], ["Pu", "4h", 0, 0.3328, 0.5], ["Se", "4i", 0.2609, 0, 0.3224], ["Se", "8j", 0.2229, 0.1607, 0.6801]], "relaxed_in": "r²SCAN+rVV10", "before_relaxation": {"source": "a calculated one from the Alexandria database", "space_group": "C2/m", "cell": {"a": 7.105, "b": 12.218, "c": 8.865, "beta": 105.82}, "sites": [["Cs", "4g", 0, 0.1688, 0], ["Mn", "2c", 0, 0, 0.5], ["Pu", "4h", 0, 0.3328, 0.5], ["Se", "4i", 0.2554, 0, 0.3264], ["Se", "8j", 0.2202, 0.1581, 0.6763]]}}, "values": {"formation_energy_eV_per_atom": -1.472, "energy_above_hull_meV_per_atom": 69, "cohesive_energy_eV_per_atom": 4.08, "band_gap_eV": 0.26, "density_g_per_cm3": 5.85, "volume_Å3_per_atom": 33.11, "magnetic_order": "ferromagnetic", "kind_of_order_is_decided_in_this_method": false, "net_moment_μB_per_formula_unit": 13.0, "dimensions_of_bonding": 3, "is_polar": false, "nearest_neighbours_Å": {"Mn–Se": 2.72, "Pu–Se": 2.83, "Cs–Se": 3.57}, "neighbours": {"Cs": "6 Se (2 at 3.57, 2 at 3.58 and 2 at 3.63 Å)", "Mn": "6 Se (2 at 2.72 and 4 at 2.73 Å) [MnSe₆ octahedron]", "Pu": "6 Se at 2.83 Å [PuSe₆ octahedron, angles 84 to 94°]", "Se1": "1 Mn at 2.72 Å, 2 Pu at 2.83 Å and 2 Cs at 3.57 Å", "Se2": "1 Mn at 2.73 Å, 2 Pu at 2.83 Å and 2 Cs at 3.58 and 3.63 Å"}, "lowest_mixture_of_other_formulas": [{"formula": "CsPuSe2", "space_group": "P6_3/mmc", "share_of_atoms": 0.364, "formation_energy_eV_per_atom": -1.832, "structure_is_from": "Alexandria"}, {"formula": "Cs2Mn3Se4", "space_group": "Ibam", "share_of_atoms": 0.273, "formation_energy_eV_per_atom": -1.233, "structure_is_from": "the Materials Project"}, {"formula": "CsPu2Se6", "space_group": "Immm", "share_of_atoms": 0.273, "formation_energy_eV_per_atom": -1.423, "structure_is_by_analogy": true}, {"formula": "PuSe2", "space_group": "P2_1/c", "share_of_atoms": 0.091, "formation_energy_eV_per_atom": -1.658, "structure_is_by_analogy": true}], "energy_above_that_mixture_meV_per_atom": 69}, "notes_on_the_results": {"notes": ["Through its 6 Se, Mn shares edges with 6 Pu. Through its 6 Se, Pu shares edges with 3 Mn and 3 Pu. That count leaves out Cs.", "The formation energy is relative to bcc Cs, antiferromagnetic δ-Mn (lower in r²SCAN+rVV10 than its usual form), distorted δ-Pu (not its usual form, antiferromagnetic in r²SCAN+rVV10, unlike the real metal) and trigonal Se.", "The magnetic order is undecided, since the lowest states are too close to rank with confidence.", "A distortion to a lower symmetry shifts atoms by up to 0.02 Å, which is averaged out in the structure that is given. Before that averaging, Pu has 6 Se (2 at 2.82, 2 at 2.83 and 2 at 2.85 Å).", "Whether the band gap is direct is left open, since the calculated cell, of 44 atoms, is nearly 4 copies of a smaller one, whose bands it folds together. r²SCAN puts the filled 5f levels of plutonium too high and the empty ones too low, so the real gap may be much wider than r²SCAN's.", "A further run with spin–orbit coupling isn't counted, since we couldn't show that it has the same state of the electrons.", "The bands are those of the cell of 44 atoms that gives the energy. It is made of copies or near copies of a smaller one, of 11 atoms, but a fresh run in that ended 3.2 meV per atom higher, with a gap of 0.13 eV on its own k-mesh. Such a difference can come from another state of the electrons, from a slight distortion that is lost, or from the k-mesh.", "A further start on the same structure and k-points, with the DFT code's light search for a lower state, ended at the same energy. That search tries few states, and is no full test of this one's stability, so there may be a lower one, with other bands."]}, "run_times": {"relaxation_and_ground_state": ["The learned potential PET-OMat, first guess at the structure, which DFT may not use (11 atoms): 7 s on 4 vCPUs (AMD EPYC).", "r²SCAN+rVV10 single point, 8 runs (11 atoms, spin-polarised): from 72 s (36 k-points, light settings) to 3.4 min (32 k-points, light settings) on 4 vCPUs (Intel Xeon), summing to 16 min.", "r²SCAN+rVV10 single point, 19 runs (spin-polarised): from 23 s (22 atoms, 21 k-points, light settings) to 7.3 min (44 atoms, 12 k-points, light settings) on 16 vCPUs, summing to 35 min.", "r²SCAN+rVV10 single point, 2 runs (44 atoms, spin-polarised): 12 min (12 k-points, light settings) and 33 min (32 k-points) on 32 vCPUs (Intel Xeon).", "r²SCAN+rVV10 relaxation, 2 runs (spin-polarised): 3.8 min (11 atoms, 48 k-points, 7 steps) and 45 min (44 atoms, 32 k-points, 2 steps) on 16 vCPUs (Intel Xeon).", "r²SCAN+rVV10 relaxation (44 atoms, 32 k-points, spin-polarised, 5 steps): 71 min on 32 vCPUs (Intel Xeon).", "r²SCAN+rVV10 single point, with its SCF unconverged (44 atoms, 32 k-points, spin-polarised): 16 min on 16 vCPUs (Intel Xeon).", "r²SCAN+rVV10 relaxation, with its SCF unconverged (44 atoms, 32 k-points, spin-polarised): 18 min on 16 vCPUs (Intel Xeon).", "r²SCAN+rVV10 single point with band energies, 4 runs (spin-polarised): from 61 s (11 atoms, 36 k-points, bands at 20 k-points) to 32 min (44 atoms, 32 k-points, bands at 21 k-points) on 16 vCPUs (Intel Xeon), summing to 72 min.", "r²SCAN+rVV10+SOC single point with band energies, 2 runs (11 atoms, 36 k-points): 13 min (bands at 20 k-points) and 21 min (with a search for the band edges over many further k-points) on 16 vCPUs (Intel Xeon).", "r²SCAN+rVV10 single point with a light search for a lower state (44 atoms, 32 k-points, spin-polarised): 17 min on 16 vCPUs (Intel Xeon).", "Together these used 127 vCPU-hours."]}}